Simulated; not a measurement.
{"formula": "RbCuZrS3", "space_group": "Cmcm", "property": "relaxed structure and ground state", "method": {"name": "r²SCAN", "program": "VASP 6.6.1", "in_general": "The crystal is relaxed with density functional theory in VASP, a plane-wave PAW code, using r²SCAN, a meta-GGA functional, with spin. DFT starts from a learned potential's guess (PET-MAD or PET-OMat) where that lies near the starting structure, and from the starting structure too where the guess goes far. A few collinear magnetic orders are tried wherever a moment survives, and the relaxation keeps the starting symmetry unless such an order lowers it. All this is at 0 K, for perfectly ordered crystals, without zero-point energy, spin–orbit coupling, a Hubbard U or long-range dispersion forces. VASP gives the energies, forces and stresses, and our own optimiser moves the atoms and the cell, with the stress corrected for the finite cutoff."}, "structure": {"cell": {"a": 3.767, "b": 14.745, "c": 9.825}, "sites": [["Rb", "4c", 0, 0.257, 0.25], ["Cu", "4c", 0, 0.5342, 0.25], ["Zr", "4a", 0, 0, 0], ["S", "4c", 0, 0.9415, 0.25], ["S", "8f", 0, 0.3842, 0.5532]], "relaxed_in": "r²SCAN", "starting_structure": "a calculated one from the Alexandria database", "before_relaxation": {"space_group": "Cmcm", "cell": {"a": 3.785, "b": 14.941, "c": 9.861}, "sites": [["Rb", "4c", 0, 0.2562, 0.25], ["Cu", "4c", 0, 0.5328, 0.25], ["Zr", "4a", 0, 0, 0], ["S", "4c", 0, 0.94, 0.25], ["S", "8f", 0, 0.385, 0.5535]]}}, "values": {"volume_Å3_per_atom": 22.74, "density_g_per_cm3": 4.09, "formation_energy_eV_per_atom": -1.499, "cohesive_energy_eV_per_atom": 4.68, "band_gap_eV": 0.85, "least_direct_gap_eV": 0.85, "magnetic_order": "none"}, "notes_on_the_results": {"notes": ["Relaxed RbCuZrS₃: space group Cmcm, 12 atoms in the primitive cell, 22.74 Å³ per atom, 4.09 g/cm³", "Neighbours: Rb has 8 S (2 at 3.31, 4 at 3.41 and 2 at 3.52 Å). Cu has 4 S (2 at 2.28 and 2 at 2.33 Å) and 4 Zr at 3.14 Å [CuS₄ tetrahedron, angles 108 to 116°]. Zr has 6 S at 2.60 Å and 4 Cu at 3.14 Å [ZrS₆ octahedron, angles 87 to 93°]. S1 has 2 Cu at 2.33 Å (108° apart), 2 Zr at 2.60 Å and 2 Rb at 3.31 Å. S2 has 1 Cu at 2.28 Å, 2 Zr at 2.60 Å and 3 Rb (2 at 3.41 and 1 at 3.52 Å). The shortest Rb–Rb distance is 3.77 Å, Cu–Cu 3.77 Å, Zr–Zr 3.77 Å and Rb–Cu 3.79 Å.", "Formation energy: −1.499 eV per atom, from bcc Rb (space group Im-3m), fcc Cu (space group Fm-3m), ω-Zr (space group P6/mmm, lower in r²SCAN than its usual form) and orthorhombic S₈ (space group Fddd).", "Magnetism: no moments survive from a start with parallel spins.", "Band gap (r²SCAN): 0.85 eV, direct, at Γ."]}, "run_times": {"this_calculation": ["The learned potential PET-MAD, first guess at the structure, which DFT may not use (12 atoms): 14 s on 4 vCPUs (Intel Xeon).", "VASP, r²SCAN single point, 2 runs (12 atoms): 3.2 min (20 k-points, spin-polarised, light settings) and 4.7 min (80 k-points) on 4 vCPUs (Intel Xeon).", "The learned potential PET-OMat, finite-difference Hessian to precondition DFT's relaxation (12 atoms): 8 s on 4 vCPUs (AMD EPYC).", "VASP, r²SCAN relaxation (12 atoms, 48 k-points, 3 steps): 4.3 min on 16 vCPUs (AMD EPYC).", "VASP, r²SCAN single point with band energies (12 atoms, 80 k-points, bands at 122 k-points): 6.1 min on 16 vCPUs (AMD EPYC).", "Together these used 3.3 vCPU-hours."]}}